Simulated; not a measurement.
{"formula": "In2O3", "space_group": "Ia-3", "property": "point defect", "of": {"defect": "Ce on In's site", "site": ["In", "24d", 0.2839, 0, 0.25]}, "method": {"name": "HSE06 supercell at one k-point, with the atoms relaxed from where r²SCAN left them after a search in PBEsol, and corrected for its size, with r²SCAN's changes of energy in a larger supercell of 160 atoms", "program": "VASP 6.6.1, with our DFT code for the band gap and the permittivities, and pydefect 0.10.1 for the correction", "known_error": "Levels of a 4f shell weren't checked against measurement, but in r²SCAN Eu's lay 1.1 and 2.9 eV nearer the valence band, in two crystals, than an empirical model of spectra puts them; those tests had no larger supercell and no relaxation in the hybrid. This method failed a later check on impurities of many sorts, though it would have passed without the cases in Ge. It missed 11 of 52 measured levels, and we allowed at most a fifth. With each missed one put at a band edge, it was off by 17% of the gap on average, and a guess of mid-gap by 24%. That leaves out 54 more, which it hadn't settled or hadn't been run for. Of the 33 in hosts other than Ge it missed 2, and was off by 9%, against that guess's 24%."}, "notes": ["Only the nearest neighbours are listed, so longer bonds may be left out. An element's sites are numbered in the order in which the structure lists them.", "The remaining notes are on the crystal's structure and ground state.", "The gap of an oxide of Zn, Cd, In or tetravalent Sn in r²SCAN is often half the real one."], "caution": "Some of these results are doubtful; see the notes after them.", "structure": {"cell": {"a": 10.158}, "sites": [["In", "8a", 0, 0, 0], ["In", "24d", 0.2839, 0, 0.25], ["O", "48e", 0.0954, 0.1402, 0.6321]], "relaxed_in": "r²SCAN", "starting_structure": "a measured one from the Crystallography Open Database"}, "values": {"host_band_gap_eV": 2.6, "stable_charges": [1, 0], "further_charges_may_be_stable": true, "transition_levels": [{"charges": "+1/0", "above_valence_band_eV": null, "below_conduction_band_eV": null}]}, "ground_state": {"method": "r²SCAN", "program": "our DFT code", "energy_above_hull_meV_per_atom": 0, "magnetic_order": "none"}, "notes_on_the_results": {"notes": ["Charges from +1 to −1 were calculated, in a supercell of 80 atoms whose images lie 10.2 Å apart. There, at one mean-value k-point, away from Γ, VASP relaxed 18 defect structures with PBEsol, and then, with r²SCAN, the best at each charge that the defect held. A relaxation stops, often at its first step in the second functional, once it is predicted to gain under 4 meV more in the first or 8 meV in the second, and that gain is counted. One that runs out of steps may have up to 50 meV left. The size correction (after Kumagai and Oba) uses a static permittivity of 10.5. Each of two sites of In had its own search through the charges. The numbers here are for the site In2, on which the defect costs least in r²SCAN, to within 0.05 eV, at a charge of 0.", "VASP then relaxed the perfect cell and two of the defect's structures in HSE06, on the same lattice. The perfect cell's atoms hardly moved. The valence-band top is the perfect cell's highest level, moved by r²SCAN's step from its k-point to the true top, and the gap of 2.6 eV is HSE06's by our DFT code.", "With r²SCAN, VASP also relaxed the states that are stable or nearly so in a larger supercell, of 160 atoms whose images lie 14.4 Å apart, and corrected them likewise. That changed their energies by +0.01 eV at +1 and 0.00 eV at 0. HSE06 wasn't run in that cell, and its energies at those charges are given the same changes.", "As the Fermi level rises through the gap, the defect's charge goes from +1 to 0. (+1/0) isn't settled: at a charge of 0, the study in r²SCAN, with self-interaction taken out, traps its electron, and the hybrid binds it less than that study does, and by under 0.6 eV if at all, starting from a structure from that study. It isn't known whether the defect can turn negative.", "Counting from the valence-band top, the study from r²SCAN's energies, in the same gap, has (+1/0) at 2.05 eV. That study's energy at a charge of 0 isn't plain r²SCAN's, whose self-interaction tends to spread a carrier. The trapped electron's energy is taken from its orbital, as calculated in the same structure without that carrier.", "At a charge of +1, it has 6 O at 2.16 to 2.29 Å, where In had 6 O at 2.14 to 2.22 Å.", "The defect's own relaxation in HSE06 gained 0.03 eV at +1. With self-interaction taken out, the study in r²SCAN traps an electron 0.54 eV from the conduction-band bottom, at a charge of 0. Methods can differ by half an eV or more on such a carrier, even on one structure.", "Where Ce has a partly filled d or f shell, its levels are less sure, since its starting structures and spins are r²SCAN's, and a hybrid too can misplace such a shell. Spin–orbit coupling is left out, though it is strong in the f shell of Ce.", "The levels on the other site are only for information, and are from r²SCAN's energies in the first supercell, counted from HSE06's valence-band top. On In1 it costs 0.07 eV more in mid-gap, and has (+1/0) at 2.01 eV.", "These further numbers aren't settled. A state at a charge of 0 isn't counted, since a carrier is bound less than in r²SCAN with its self-interaction taken out. If it is counted, then by HSE06's own states, at +1 and 0, (+1/0) lies 0.28 eV inside the conduction band.", "No starting structure put a second electron into the first one's distortion, so a state with two may lie lower than any here, which would deepen its level or add one.", "HSE06 often makes so wide a gap too narrow, by a few tenths of an eV or, in the widest, by over 2 eV, so levels may lie further from one edge or both than is given, and one just inside the true gap may be missed."]}, "run_times": {"this_property": ["Our DFT code, r²SCAN single point (40 atoms, 3×3×3 k-mesh): 7 s on 4 vCPUs (AMD EPYC).", "Our DFT code, HSE06 single point with band energies (40 atoms, 3×3×3 k-mesh, bands at 4 k-points): 1.7 min on 32 vCPUs (AMD EPYC).", "Our DFT code, r²SCAN single point with band energies (40 atoms, 32 k-points, bands at 4 k-points): 18 s on 4 vCPUs (AMD EPYC).", "Our DFT code, r²SCAN DFPT Γ-point phonons, permittivity and Born charges with their ground state (40 atoms, 3×3×3 k-mesh, 3×3×3 k-mesh for the density and further k-points of its own for the field's response): 2.6 min on 16 vCPUs (AMD EPYC).", "pydefect, finite-size charge corrections, 31 runs: 2 to 3 s each on 4 vCPUs, summing to 69 s.", "Its runs, timed or not, include those on the perfect crystal, and the semilocal search for the defect's structures."]}}